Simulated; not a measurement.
{"formula": "MgRhAu2", "space_group": "I4/mmm", "property": "Mössbauer parameters", "of": {"nucleus": "197Au"}, "method": {"name": "r²SCAN", "program": "dft", "known_error": "Those of linear gold(I) were 11 to 38% too small, and those of square-planar gold(III) up to 1.9 mm/s off, most of all where the measured one is near zero."}, "notes": ["Spin–orbit coupling is left out, which can move the gradients at and beside Au. In our tests it moved some heavy elements' by next to nothing, and Bi's in Bi₂Se₃ by over half."], "values": {"sites": {"Au": {"isomer_shift_mm_per_s": null, "quadrupole_splitting_mm_per_s": 0.21, "Vzz_1e21_V_per_m2": 2.01, "asymmetry": 0, "Vzz_axis": "along c"}}}, "structure": {"cell": {"a": 4.101, "c": 7.75}, "sites": [["Mg", "2a", 0, 0, 0], ["Rh", "2b", 0, 0, 0.5], ["Au", "4d", 0, 0.5, 0.25]], "relaxed_in": "r²SCAN", "starting_structure": "a calculated one from the Alexandria database"}, "ground_state": {"method": "r²SCAN", "program": "dft", "energy_above_hull_meV_per_atom": 101, "magnetic_order": "none"}, "notes_on_the_results": {"notes": ["The parameters are for atoms at rest. Velocities are for the γ ray of 77.3 keV. The splitting has the sign of eQVzz, for the ground level's tabulated quadrupole moment Q of +547 mb (Stone, IAEA, INDC(NDS)-0833, 2021).", "At Au the isomer shift comes out as +2.08 mm/s.", "By Löwdin's projections in the DFT code, Au's d orbitals hold 9.76 electrons, and dxy + dx²−y² − (dxz + dyz)/2 − dz² is 0.00, with z along the axis of Vzz. These counts move charge from anions to cations, so they compare only between sites with like neighbours, and to about 0.03 electron. A positive imbalance makes Vzz more positive, but uneven p orbitals, which aren't counted, often outweigh it.", "The isomer shift is against a source in Pt, from the density at the nucleus by a straight line that is fitted to the measured shifts of 12 sites. It misses those by nearly a fifth of their range, so the shift isn't given as a value."]}, "run_times": {"this_property": ["r²SCAN single point with electric field gradients (4 atoms, 16,000 k-points): 5.2 min on 4 vCPUs (Intel Xeon).", "r²SCAN single point with electric field gradients on a coarser k-mesh as a check (4 atoms, 6,400 k-points): 33 s on 4 vCPUs (Intel Xeon).", "r²SCAN single point (4 atoms, 3,456 k-points): 35 s on 4 vCPUs (Intel Xeon).", "Together these used 25 vCPU-minutes."]}}